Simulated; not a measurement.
{"step": "Al(CH3CH(CH2)CH3)2* + CuCl* → Al(CH3CH(CH2)CH3)2Cl* + Cu*", "abbreviations": {"CH3CH(CH2)CH3": "isobutyl, C4H9"}, "face": "θ-CuAl₂(101)", "about": "Part of a network of reactions for the thermal atomic layer deposition of CuAl2 on itself. The slab was cut from the crystal at rev-vdW-DF2's lattice (a = 6.044, c = 4.870 Å), and is 6.3 Å thick, with its lowest 42% of atoms held and Al and Cu outermost. In rev-vdW-DF2 its surface energy is 20% above that of the lowest face that was tried, (001), at chemical potentials midway between those of the film's equilibria with its two neighbouring solids. In rev-vdW-DF2's tests of this slab with Cl, CO and an adatom, a finer k-mesh than the energies' moved an energy of adsorption by up to 0.03 eV (2.5%), a wider cell (where the site was the same) by 0.01 eV (1.1%), and more held layers by 0.11 eV (10.4%), where the percentages are of those energies' mean size. By rev-vdW-DF2's static energies this ending would take up more Al even at the film's Al-poor limit, so a lone fragment here binds to a face that would probably be partly covered. The film is taken to be this form of the crystal, though it may grow in another, or be amorphous.", "method": "Plane-wave PAW DFT in our DFT code. rev-vdW-DF2 made the structures and vibrations, from starts that learned potentials proposed, and r²SCAN+rVV10, optB88-vdW and RPBE are single points on those structures. optB88-vdW is close kin to rev-vdW-DF2, so their agreement shows little, and RPBE has no dispersion, so it binds large fragments too weakly. A star marks what is adsorbed. Each fragment is alone in its cell on a clean face, where a film that grows is crowded and rough. Energies are electronic, with no zero-point energy unless they say so. The slab is Al64Cu32, with its lowest 40 atoms held, in a cell of 1.88 nm² by 25 Å, with a dipole correction. Its k-mesh is 2×2 shifted for structures and 2×2 shifted for energies, which are extrapolated from a Gaussian smearing of 0.2 eV. Each energy had a search for lower electronic states. rev-vdW-DF2's also tested for a magnet, and the other methods have spin only where it found one. Wavenumbers are with the slab held still, so by the reduced mass the stretch of a bond to one of its atoms is too low, by up to about half where that atom is much the lighter. Reactants and products are each at their lowest found, and apart, from runs that aren't among those timed here. For a metal complex that any cycle doses, a whole silane, H2, O2, O3 and N2O, that is only among the forms in which it lands from the gas. Atoms count as bonded within 1.22 times the sum of their covalent radii plus 0.1 Å, and hollows of different stacking aren't told apart.", "search": "The learned potential PET-MAD began 18 scans and 40 guesses with the bonds half made, and refined the lowest, which it also tried at 24 other places. Another learned potential climbed from 32 copies of the lowest tops. DFT tried 2 of the lowest paths, and a lower one may exist. Moves between sites and conformers are taken to be faster than the step. One calculator jumped between all these structures, which is the likely cause of any warning on its trajectory's energy.", "known_errors": ["Against 15 barriers of small molecules on Ru, Rh, Ir and NiAl, derived from measurements (three are those of functionals that match molecular beams, one of them RPBE), the mean absolute error was 0.41 eV (46% of the mean size) in rev-vdW-DF2, 0.50 (55%) in r²SCAN+rVV10, 0.35 (39%) in optB88-vdW and 0.16 (18%) in RPBE. On average rev-vdW-DF2 put the 7 from the gas 0.56 eV (77%) too low, the 5 splittings on the surface 0.29 eV (31%) too low and the 3 recombinations 0.28 eV (22%) too high. In rev-vdW-DF2, 29 differences between them of over 0.2 eV (0.87 on average) were 58% off, and 86% had the right sign. So rev-vdW-DF2 missed our pass mark (0.2 eV and 25%, with differences under 50% off and 85% right in sign). RPBE met it. Trends between faces are barely tested. No measured case had a halogen, a precursor or a large ligand, or was on Mo or a silicide.", "In all 26 whole reactions that were checked against tabulated enthalpies (of metal halides, carbonyls and RuO₄), all four methods put the way from the gaseous precursor to the film too far uphill, by a mean 1.6 to 1.9 eV a molecule (47% to 57% of the mean size). Their spread doesn't show this error, and how it's shared among the steps is unknown.", "A random 162 steps were searched again on PET-MAD alone, about three times as hard and from another seed. In rev-vdW-DF2 its top was over 0.1 eV lower (about 14% of a typical barrier) in 24, and that much higher in 11. Only 10 of the lower ones were converged saddles that lead to the products, and those were at most 0.5 eV lower.", "As a test of the program alone, VASP made r²SCAN+rVV10 single points on the same structures for 1099 steps of smaller fragments without spin. Its barriers differed from our DFT code's by a mean 0.004 eV (0.6% of their mean size), and by at most 0.03."], "outcome": "The top is a saddle that was converged on DFT's forces, with a negative curvature along its mode. DFT relaxations from its two sides gave the structures before and after it. Those could stop at 0.05 eV/Å, so either may be a shelf and no true minimum. It's the highest point of a path of several stages, not all of which DFT followed.", "top_above_the_reactants_eV": {"rev-vdW-DF2": 0.02, "r²SCAN+rVV10": 0.06, "optB88-vdW": 0.0, "RPBE": 0.07, "range": "0.07 eV, of values near zero (0.06 eV without RPBE)"}, "reaction_energy_eV": {"rev-vdW-DF2": -0.19, "r²SCAN+rVV10": -0.18, "optB88-vdW": -0.21, "RPBE": -0.21, "range": "0.03 eV, 15% of their mean size (0.03 eV without RPBE)", "signs": "agree"}, "rates": {"about": "By transition-state theory, at kT/h over the highest in free energy of the top and the two sides, with no tunnelling, diffusion or count of equivalent paths. Where two fragments meet, a constant is per site, and is to be multiplied by both coverages. The adsorbate's atoms vibrate harmonically on a rigid slab, with imaginary modes and those under 50 cm⁻¹ raised to that, which understates the entropy of what is loosely bound.", "°C": [200, 300, 400], "forward": {"rev-vdW-DF2_zero_point_change_to_the_top_eV": 0.01, "rev-vdW-DF2_prefactor_over_the_top_at_300_°C_per_s": "4.9e+11", "log10_rate_constant_per_s": {"rev-vdW-DF2": [11.4, 11.4, 11.5], "r²SCAN+rVV10": [10.9, 11.1, 11.1], "optB88-vdW": [11.6, 11.6, 11.6], "RPBE": [10.9, 11.0, 11.1], "range": [0.7, 0.6, 0.5], "range_without_RPBE": [0.7, 0.5, 0.5]}}, "backward": {"rev-vdW-DF2_zero_point_change_to_the_top_eV": 0.0, "rev-vdW-DF2_prefactor_over_the_top_at_300_°C_per_s": "1.2e+12", "log10_rate_constant_per_s": {"rev-vdW-DF2": [9.9, 10.3, 10.5], "r²SCAN+rVV10": [9.6, 10.0, 10.3], "optB88-vdW": [9.8, 10.2, 10.5], "RPBE": [9.1, 9.7, 10.0], "range": [0.8, 0.6, 0.5], "range_without_RPBE": [0.3, 0.3, 0.2]}}}, "in_rev-vdW-DF2": {"apart": {"Al(CH3CH(CH2)CH3)2*": "Al to 1 Al and 1 Cu", "CuCl*": "Cu to 5 Al and 1 Cu; Cl to 1 Al", "Al(CH3CH(CH2)CH3)2Cl*": "Al to 1 Al and 1 Cu; Cl to 1 Al", "Cu*": "Cu to 5 Al and 1 Cu"}, "along_the_path": {"before": {"eV_against_the_top_on_the_structures_mesh": -0.05, "parting_Cu28–Cl29_Å": 2.41, "forming_Al1–Cl29_Å": 2.58, "bonded": "Al to 1 Cu; Cu to 5 Al and 1 Cu; Cl to 1 Al"}, "top": {"eV_against_the_top_on_the_structures_mesh": 0.0, "parting_Cu28–Cl29_Å": 2.92, "forming_Al1–Cl29_Å": 2.54, "bonded": "Al to 1 Al and 1 Cu; Cu to 5 Al and 1 Cu; Cl to 1 Al"}, "after": {"eV_against_the_top_on_the_structures_mesh": -0.1, "parting_Cu28–Cl29_Å": 3.96, "forming_Al1–Cl29_Å": 2.45, "bonded": "Al to 1 Al and 1 Cu; Cu to 5 Al and 1 Cu; Cl to 1 Al"}}, "at_the_top": {"bonds_to_the_slab_Å": {"Al1–Cu(s)": [2.5], "Al1–Al(s)": [3.16], "Cu28–Al(s)": [2.37, 2.56, 2.6, 2.6, 2.65], "Cu28–Cu(s)": [2.51], "Cl29–Al(s)": [2.32]}, "own_bonds_Å": {"Al1–C2": 2.0, "C2–C5": 1.54, "C5–C7": 1.53, "C5–C11": 1.53, "Al1–C15": 1.99, "C15–C18": 1.53, "C18–C20": 1.53, "C18–C24": 1.53, "Al1–Cl29": 2.54}, "bader_charge_e": -1.15, "bader_charges_e": {"Al1": 2.07, "C2": -0.68, "C5": 0.08, "C7": 0.02, "C11": 0.02, "C15": -0.66, "C18": 0.08, "C20": 0.01, "C24": 0.02, "Cu28": -0.89, "Cl29": -0.83}, "work_function_eV": {"clean": 4.58, "with_it": 4.54}, "d_band_centre_of_the_bonded_atoms_when_clean_eV": -3.3, "largest_move_of_a_slab_atom_Å": 0.23, "wavenumbers_cm-1": "26i 38 45 49 61 71 77 86 90 101 109 121 122 141 161 162 188 204 231 241 255 265 270 303 344 371 384 411 417 575 602 655 671 800 809 891 897 928 930 936 937 984 994 1040 1048 1140 1142 1150 1156 1180 1183 1287 1296 1297 1299 1344 1345 1362 1363 1380 1383 1423 1430 1434 1436 1445 1446 1449 1451 2792 2839 2862 2876 2897 2911 2917 2919 2925 2930 2966 2980 2981 2985 2986 2990 2990 3002", "structure_Å": "Al1 0.00 0.00 2.15; C2 1.66 0.84 2.88; H3 2.15 1.41 2.07; H4 1.30 1.61 3.59; C5 2.71 -0.04 3.58; H6 2.98 -0.87 2.90; C7 2.17 -0.63 4.88; H8 2.91 -1.29 5.36; H9 1.25 -1.23 4.71; H10 1.92 0.17 5.59; C11 4.00 0.75 3.85; H12 4.42 1.16 2.92; H13 3.80 1.60 4.53; H14 4.77 0.12 4.32; C15 -1.74 -0.08 3.11; H16 -2.27 -0.98 2.77; H17 -1.52 -0.24 4.18; C18 -2.66 1.15 2.97; H19 -2.84 1.31 1.88; C20 -4.02 0.92 3.63; H21 -3.90 0.77 4.71; H22 -4.70 1.78 3.48; H23 -4.52 0.02 3.22; C24 -2.01 2.42 3.51; H25 -1.78 2.31 4.58; H26 -2.66 3.29 3.39; H27 -1.06 2.65 3.00; Cu28 2.64 -2.15 0.26; Cl29 0.52 -2.48 2.24; Cu(s) -0.32 0.11 -0.32; Al(s) 0.05 -2.28 -0.03; Al(s) 3.20 -2.01 -2.05; Al(s) 2.22 0.26 -0.64; Al(s) 2.73 -4.63 -0.66; Cu(s) 4.84 -3.24 -0.25; Al(s) 4.76 -0.74 0.05"}}, "notes": ["Whatever has over nine atoms other than H is in a wider cell than the rest. Each energy is taken against its own cell's clean slab."], "run_times": ["a search for a fragment's poses with the learned potential PET-MAD (123 atoms): 1,060 s on 16 vCPUs (AMD EPYC).", "a search for a step's saddles with the learned potential PET-MAD (125 atoms): 1,656 s on 16 vCPUs (Intel Xeon).", "rev-vdW-DF2 search for a saddle and its ends in our DFT code, with the learned potential PET-MAD choosing the steps (125 atoms): 948 s on 16 vCPUs (AMD EPYC).", "rev-vdW-DF2 relaxation of a slab in our DFT code (96 atoms): 142 s on 16 vCPUs (Intel Xeon).", "rev-vdW-DF2 single point on a slab in our DFT code, with a search for lower electronic states, 3 runs (96 to 125 atoms): 40 to 200 s each on 16 vCPUs (AMD EPYC, Intel Xeon).", "r²SCAN+rVV10 single point on a slab in our DFT code, with a search for lower electronic states, 2 runs (96 to 125 atoms): 136 to 398 s each on 16 vCPUs (Intel Xeon).", "optB88-vdW single point on a slab in our DFT code, with a search for lower electronic states, 2 runs (96 to 125 atoms): 31 to 147 s each on 16 vCPUs (AMD EPYC, Intel Xeon).", "RPBE single point on a slab in our DFT code, with a search for lower electronic states, 2 runs (96 to 125 atoms): 27 to 65 s each on 16 vCPUs (AMD EPYC, Intel Xeon).", "searches for saddles and their ends with a learned potential, and not DFT (125 atoms): 26 s on one shared H100.", "rev-vdW-DF2 force constants of an adsorbate by finite differences in our DFT code, 5 runs (125 atoms): 580 to 1,932 s each on 16 vCPUs (AMD EPYC, Intel Xeon)."]}